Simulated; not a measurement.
{"step": "Al(N(CH3)2)2(iPr-amd)* → Al(N(CH3)2)2* + iPr-amd*", "abbreviations": {"iPr-amd": "N,N'-diisopropylacetamidinate, C8H17N2"}, "face": "η₂-CuAl(001)", "about": "Part of a network of reactions for the thermal atomic layer deposition of CuAl on itself. The slab was cut from the crystal at rev-vdW-DF2's lattice (a = 12.064, b = 4.085, c = 6.914 Å), and is 11.3 Å thick, with its lowest 70% of atoms held and Al and Cu outermost. That cell is monoclinic, with β = 124.9°. In rev-vdW-DF2 it had the lowest surface energy of 43 endings of 6 low-index faces that aren't polar, each in its smallest cell, at chemical potentials midway between those of the film's equilibria with its two neighbouring solids. In rev-vdW-DF2's tests of this slab with Cl, CO and an adatom, a finer k-mesh than the energies' moved an energy of adsorption by up to 0.02 eV (1.6%), a wider cell (where the site was the same) by 0.01 eV (1.1%), and more held layers by 0.05 eV (3.6%), where the percentages are of those energies' mean size. The film is taken to be this form of the crystal, though it may grow in another, or be amorphous.", "method": "Plane-wave PAW DFT in our DFT code. rev-vdW-DF2 made the structures and vibrations, from starts that learned potentials proposed, and r²SCAN+rVV10, optB88-vdW and RPBE are single points on those structures. optB88-vdW is close kin to rev-vdW-DF2, so their agreement shows little, and RPBE has no dispersion, so it binds large fragments too weakly. A star marks what is adsorbed. Each fragment is alone in its cell on a clean face, where a film that grows is crowded and rough. Energies are electronic, with no zero-point energy unless they say so. The slab is Al72Cu66, with its lowest 96 atoms held, in a cell of 1.48 nm² by 32.5 Å, with a dipole correction. Its k-mesh is 2×2 shifted for structures and 3×3 shifted for energies, which are extrapolated from a Gaussian smearing of 0.2 eV. Each energy had a search for lower electronic states. rev-vdW-DF2's also tested for a magnet, and the other methods have spin only where it found one. Wavenumbers are with the slab held still, so by the reduced mass the stretch of a bond to one of its atoms is too low, by up to about half where that atom is much the lighter. Reactants and products are each at their lowest found, and apart, from runs that aren't among those timed here. Free molecules and solids were relaxed in rev-vdW-DF2 too, in cells and meshes of their own, and each method has one cutoff for them and the slab. Atoms count as bonded within 1.22 times the sum of their covalent radii plus 0.1 Å, and hollows of different stacking aren't told apart.", "search": "The learned potential PET-MAD began 32 scans, and refined the lowest, which it also tried at 24 other places. Another learned potential climbed from 32 copies of the lowest tops. DFT tried 1 of the lowest paths, and a lower one may exist. Moves between sites and conformers are taken to be faster than the step. One calculator jumped between all these structures, which is the likely cause of any warning on its trajectory's energy.", "known_errors": ["Against 15 barriers of small molecules on Ru, Rh, Ir and NiAl, derived from measurements (three are those of functionals that match molecular beams, one of them RPBE), the mean absolute error was 0.41 eV (46% of the mean size) in rev-vdW-DF2, 0.50 (55%) in r²SCAN+rVV10, 0.35 (39%) in optB88-vdW and 0.16 (18%) in RPBE. On average rev-vdW-DF2 put the 7 from the gas 0.56 eV (77%) too low, the 5 splittings on the surface 0.29 eV (31%) too low and the 3 recombinations 0.28 eV (22%) too high. In rev-vdW-DF2, 29 differences between them of over 0.2 eV (0.87 on average) were 58% off, and 86% had the right sign. So rev-vdW-DF2 missed our pass mark (0.2 eV and 25%, with differences under 50% off and 85% right in sign). RPBE met it. Trends between faces are barely tested. No measured case had a halogen, a precursor or a large ligand, or was on Mo or a silicide.", "In all 26 whole reactions that were checked against tabulated enthalpies (of metal halides, carbonyls and RuO₄), all four methods put the way from the gaseous precursor to the film too far uphill, by a mean 1.6 to 1.9 eV a molecule (47% to 57% of the mean size). Their spread doesn't show this error, and how it's shared among the steps is unknown.", "A random 162 steps were searched again on PET-MAD alone, about three times as hard and from another seed. In rev-vdW-DF2 its top was over 0.1 eV lower (about 14% of a typical barrier) in 24, and that much higher in 11. Only 10 of the lower ones were converged saddles that lead to the products, and those were at most 0.5 eV lower.", "As a test of the program alone, VASP made r²SCAN+rVV10 single points on the same structures for 1099 steps of smaller fragments without spin. Its barriers differed from our DFT code's by a mean 0.004 eV (0.6% of their mean size), and by at most 0.03."], "outcome": "The top is a saddle that was converged on DFT's forces, with a negative curvature along its mode. DFT relaxations from its two sides gave the structures before and after it. Those could stop at 0.05 eV/Å, so either may be a shelf and no true minimum. It's the highest point of a path of several stages, not all of which DFT followed.", "top_above_the_reactants_eV": {"rev-vdW-DF2": 1.24, "r²SCAN+rVV10": 1.43, "optB88-vdW": 1.23, "RPBE": 1.83, "range": "0.60 eV, 42% of their mean size (0.20 eV without RPBE)"}, "top_above_the_free_molecule_eV": {"rev-vdW-DF2": -1.34, "r²SCAN+rVV10": -1.42, "optB88-vdW": -1.52, "RPBE": 1.47, "range": "2.99 eV, 208% of their mean size (0.18 eV without RPBE)", "signs": "differ, but only by RPBE's"}, "reaction_energy_eV": {"rev-vdW-DF2": -0.78, "r²SCAN+rVV10": -0.75, "optB88-vdW": -0.76, "RPBE": -0.59, "range": "0.19 eV, 26% of their mean size (0.03 eV without RPBE)", "signs": "agree"}, "rates": {"about": "By transition-state theory, at kT/h over the highest in free energy of the top and the two sides, with no tunnelling, diffusion or count of equivalent paths. Where two fragments meet, a constant is per site, and is to be multiplied by both coverages. The adsorbate's atoms vibrate harmonically on a rigid slab, with imaginary modes and those under 50 cm⁻¹ raised to that, which understates the entropy of what is loosely bound.", "°C": [200, 300, 400], "forward": {"rev-vdW-DF2_zero_point_change_to_the_top_eV": -0.03, "rev-vdW-DF2_prefactor_over_the_top_at_300_°C_per_s": "4.6e+11", "log10_rate_constant_per_s": {"rev-vdW-DF2": [-1.3, 1.0, 2.6], "r²SCAN+rVV10": [-3.3, -0.7, 1.2], "optB88-vdW": [-1.2, 1.1, 2.6], "RPBE": [-7.5, -4.2, -1.8], "range": [6.3, 5.3, 4.4], "range_without_RPBE": [2.1, 1.8, 1.4]}}, "backward": {"rev-vdW-DF2_zero_point_change_to_the_top_eV": -0.02, "rev-vdW-DF2_prefactor_over_the_top_at_300_°C_per_s": "9.3e+11", "log10_rate_constant_per_s": {"rev-vdW-DF2": [-9.3, -5.6, -3.0], "r²SCAN+rVV10": [-11.0, -7.0, -4.2], "optB88-vdW": [-9.0, -5.4, -2.8], "RPBE": [-13.6, -9.1, -6.0], "range": [4.6, 3.7, 3.2], "range_without_RPBE": [2.0, 1.6, 1.4]}}, "from_the_gas": {"about": "Of an ideal gas that is trapped at every collision, and then either leaves or takes this step, on 15 sites a nm².", "collisions_per_site_and_s_at_10_Pa": [5000.0, 4600.0, 4200.0], "log10_chance_per_collision": {"rev-vdW-DF2": [0.0, -0.1, -1.0], "r²SCAN+rVV10": [0.0, 0.0, -0.5], "optB88-vdW": [0.0, 0.0, -0.1], "RPBE": [-27.0, -24.0, -22.0], "range": [27.0, 24.0, 21.9], "range_without_RPBE": [0.0, 0.1, 0.9]}}}, "in_rev-vdW-DF2": {"apart": {"Al(N(CH3)2)2(iPr-amd)*": "Al to 2 Al and 1 Cu; N to 1 Al (×2)", "Al(N(CH3)2)2*": "Al to 3 Al and 2 Cu; N to 1 Al (×2)", "iPr-amd*": "N to 1 Al (×2)"}, "along_the_path": {"before": {"eV_against_the_top_on_the_structures_mesh": -1.2, "parting_Al1–N18_Å": 1.92, "bonded": "Al to 2 Al and 1 Cu; N to 1 Al (×3)"}, "top": {"eV_against_the_top_on_the_structures_mesh": 0.0, "parting_Al1–N18_Å": 2.51, "bonded": "Al to 2 Al and 1 Cu; N to 1 Al (×4)"}, "after": {"eV_against_the_top_on_the_structures_mesh": -0.47, "parting_Al1–N18_Å": 3.62, "bonded": "Al to 2 Al and 1 Cu; N to 1 Al (×4)"}}, "at_the_top": {"bonds_to_the_slab_Å": {"Al1–Cu(s)": [2.29], "Al1–Al(s)": [2.65, 2.79], "N7–Al(s)": [2.02], "N18–Al(s)": [2.2], "N33–Al(s)": [2.14], "N42–Al(s)": [2.1]}, "own_bonds_Å": {"C2–C6": 1.51, "C6–N7": 1.33, "N7–C8": 1.5, "C8–C10": 1.53, "C8–C14": 1.53, "C6–N18": 1.38, "N18–C19": 1.51, "C19–C21": 1.53, "C19–C25": 1.54, "Al1–N33": 2.0, "C29–N33": 1.48, "N33–C34": 1.48, "Al1–N42": 1.97, "C38–N42": 1.48, "N42–C43": 1.48}, "bader_charge_e": -0.9, "bader_charges_e": {"Al1": 1.98, "C2": 0.02, "C6": 0.92, "N7": -1.31, "C8": 0.31, "C10": 0.01, "C14": 0.02, "N18": -1.31, "C19": 0.31, "C21": 0.01, "C25": 0.02, "C29": 0.3, "N33": -1.46, "C34": 0.28, "C38": 0.29, "N42": -1.49, "C43": 0.29}, "work_function_eV": {"clean": 4.1, "with_it": 2.68}, "d_band_centre_of_the_bonded_atoms_when_clean_eV": -3.42, "largest_move_of_a_slab_atom_Å": 0.36, "wavenumbers_cm-1": "127i 57 71 72 82 89 107 115 119 133 141 145 153 158 167 179 190 192 204 210 212 218 223 230 252 271 277 289 301 312 321 335 346 352 365 375 387 394 403 423 436 464 508 523 571 592 679 748 784 849 887 895 896 902 908 930 933 975 997 1006 1012 1017 1073 1076 1092 1095 1102 1111 1115 1119 1131 1133 1139 1152 1198 1199 1249 1280 1306 1322 1343 1347 1351 1366 1369 1375 1379 1385 1400 1405 1409 1413 1420 1422 1426 1427 1431 1432 1434 1437 1441 1443 1448 1451 1452 1455 1459 1464 1476 2780 2873 2890 2894 2896 2909 2927 2927 2932 2936 2938 2940 2943 2957 2966 2987 2988 2996 2996 2999 3005 3006 3008 3010 3015 3020 3025 3036 3118", "structure_Å": "Al1 0.00 0.00 1.91; C2 1.68 -2.64 4.44; H3 1.08 -1.86 4.93; H4 1.36 -3.61 4.85; H5 2.72 -2.48 4.72; C6 1.49 -2.54 2.94; N7 2.54 -2.40 2.13; C8 3.91 -2.78 2.59; H9 4.44 -2.90 1.62; C10 4.00 -4.18 3.23; H11 5.02 -4.56 3.09; H12 3.31 -4.87 2.72; H13 3.79 -4.20 4.31; C14 4.71 -1.71 3.34; H15 4.27 -1.42 4.30; H16 5.72 -2.10 3.52; H17 4.82 -0.81 2.72; N18 0.20 -2.45 2.44; C19 -0.91 -3.13 3.19; H20 -1.77 -2.99 2.52; C21 -0.70 -4.65 3.27; H22 0.11 -4.93 3.96; H23 -0.47 -5.06 2.28; H24 -1.63 -5.13 3.63; C25 -1.33 -2.56 4.56; H26 -2.40 -2.78 4.72; H27 -1.21 -1.47 4.60; H28 -0.78 -3.00 5.39; C29 0.99 2.71 3.06; H30 0.74 2.49 4.11; H31 0.18 3.28 2.60; H32 1.89 3.36 3.06; N33 1.28 1.48 2.29; C34 2.57 0.95 2.77; H35 3.37 1.70 2.63; H36 2.53 0.69 3.85; H37 2.84 0.05 2.21; C38 -2.22 1.83 2.90; H39 -2.04 1.71 3.98; H40 -3.29 2.05 2.74; H41 -1.66 2.69 2.52; N42 -1.86 0.60 2.15; C43 -2.87 -0.41 2.49; H44 -3.87 -0.08 2.15; H45 -2.91 -0.59 3.57; H46 -2.65 -1.36 1.98; Al(s) 1.19 1.83 0.18; Cu(s) 0.44 -0.51 -0.27; Al(s) -1.67 0.95 0.08; Al(s) 2.44 -2.01 0.15; Al(s) -0.12 -2.82 0.30"}}, "notes": ["Whatever has over nine atoms other than H is in a wider cell than the rest. Each energy is taken against its own cell's clean slab.", "No barrier was sought between the gas and its adsorbed state."], "run_times": ["a search for a fragment's poses with the learned potential PET-MAD (184 atoms): 2,266 s on 16 vCPUs (AMD EPYC).", "a search for a step's saddles with the learned potential PET-MAD (184 atoms): 5,276 s on 16 vCPUs (Intel Xeon).", "rev-vdW-DF2 search for a saddle and its ends in our DFT code, with the learned potential PET-MAD choosing the steps (184 atoms): 2,826 s on 16 vCPUs (Intel Xeon).", "rev-vdW-DF2 relaxation of a slab in our DFT code (138 atoms): 83 s on 16 vCPUs (AMD EPYC).", "rev-vdW-DF2 single point on a slab in our DFT code, with a search for lower electronic states, 2 runs (138 atoms): 90 to 784 s each on 16 vCPUs (AMD EPYC).", "r²SCAN+rVV10 single point on a slab in our DFT code, with a search for lower electronic states, 2 runs (138 to 184 atoms): 339 to 455 s each on 16 vCPUs (AMD EPYC).", "optB88-vdW single point on a slab in our DFT code, with a search for lower electronic states, 2 runs (138 to 184 atoms): 151 to 152 s each on 16 vCPUs (AMD EPYC, Intel Xeon).", "RPBE single point on a slab in our DFT code, with a search for lower electronic states, 2 runs (138 to 184 atoms): 117 to 202 s each on 16 vCPUs (AMD EPYC, Intel Xeon).", "searches for saddles and their ends with a learned potential, and not DFT (184 atoms): 15 s on one shared H100.", "a run of our DFT code that needed more memory (184 atoms): 325 s on 16 vCPUs (AMD EPYC).", "rev-vdW-DF2 single point on a slab in our DFT code, with a search for lower electronic states (184 atoms): 354 s on 32 vCPUs (AMD EPYC).", "rev-vdW-DF2 force constants of an adsorbate by finite differences in our DFT code, 8 runs (184 atoms): 1,234 to 3,155 s each on 16 vCPUs (AMD EPYC, Intel Xeon)."]}